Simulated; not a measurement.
{"formula": "GdMn4Al8", "space_group": "I4/mmm", "property": "optical response and colour of a metal", "method": {"name": "r²SCAN", "program": "dft", "known_error": "In our tests on 21 metals, its reflectance near 633 nm missed the measured one by 4 percentage points in the median, but by 19 to 28 in copper, TiN and AuAl₂, and in an earlier test by 38 in VN."}, "notes": ["The spectrum is that of independent particles, without local fields or spin–orbit coupling. The free electrons' damping isn't calculated, but taken as 0.1 eV. The transitions between bands are smeared by 0.1 eV, and their lifetimes, which would smooth peaks and dips, are left out.", "A reflectance is a flat surface's at normal incidence, and the colour is that of its mirror reflection in daylight. They and ε are means over polarisations. The film is free-standing and has that mean ε, and the sunlight is AM1.5G. The sphere is far smaller than the wavelength, and a value for a range is a mean over photon energy.", "These are the figures of the magnetic order that is given, and can change much with that order. The plasma energy and colour can be far off if the moments are false. r²SCAN misplaces the f levels of Gd, so the transitions from or to them are unreliable.", "The lowest plasmon is taken as the first energy at which ε₁ rises through zero with an ε₂ under 2, or under 5 if that zero is sharp. The strongest peak of energy loss can lie far higher. Over 8 eV ε₁ often grazes zero, so the plasmon can be many eV wide, and another zero could have counted. Its energy hasn't been tested against measurement.", "The remaining notes are on the crystal's structure and ground state.", "r²SCAN can give a metal moments that are too large, or that the real one lacks, and can choose the wrong order."], "caution": "The crystal's structure or ground state is in some doubt; see the notes after the results.", "structure": {"cell": {"a": 8.843, "c": 5.224}, "sites": [["Gd", "2a", 0, 0, 0], ["Mn", "8f", 0.25, 0.25, 0.25], ["Al", "8i", 0.3428, 0, 0], ["Al", "8j", 0.2745, 0.5, 0]], "relaxed_in": "r²SCAN", "starting_structure": "a calculated one from the Open Quantum Materials Database"}, "values": {"unscreened_plasma_energy_of_free_electrons_eV": 3.73, "least_unscreened_plasma_energy_over_polarisations_eV": 3.62, "polarisation_of_plasmon_and_onset": "none, as they are those of the mean ε", "lowest_plasmon_eV": 16.7, "interband_onset_eV": null, "reflectance_percent": {"450 nm": 50, "550 nm": 48, "633 nm": 51, "650 nm": 51}, "permittivity_at_633_nm": {"ε1": 1.3, "ε2": 17}, "interband_ε2": {"0.5 eV": 66, "0.75 eV": 43, "1 eV": 41, "1.25 eV": 30, "1.5 eV": 19, "2 eV": 17, "3 eV": 16, "5 eV": 11}, "colour_CIELAB": {"L*": 75, "a*": 2, "b*": 0, "C*": 2}, "sunlight_absorbed_by_an_opaque_piece_percent": 43, "daylight_through_a_10_nm_film_percent": 27, "width_of_hyperbolic_range_eV": 0.0, "absorption_of_a_small_sphere_in_water_um2_per_um3": {"400 to 700 nm": 15, "700 to 1350 nm": 5.6}, "mean_interband_ε2_from_800_to_2500_nm": 37}, "ground_state": {"method": "r²SCAN", "program": "dft", "energy_above_hull_meV_per_atom": 0, "magnetic_order": "ferrimagnetic", "kind_of_order_is_decided_in_this_method": false}, "notes_on_the_results": {"notes": ["The free electrons' plasma energy is 3.73 eV (3.8 across c and 3.6 along c). The mean ε₁ first rises through zero at 1.77 eV, but with an ε₂ of 17 that is too damped to count as a plasmon. The lowest zero that is sharp, or has little loss, is the plasmon at 16.70 eV.", "The mean ε₂ of the transitions between bands is already over 1 at 0.3 eV, the lowest energy that is looked at, so no onset is given. A clear window, in which it stays under 1 just above the plasmon, is looked for only where the plasmon lies under 5 eV.", "At 633 nm, by axis, ε is −1.8 + 16i across c and 7.6 + 19i along c. Depending on the polarisation, it reflects 52% across c and 49% along c, a contrast of 3 points.", "The absorption of a small sphere of it in water has no strong, clear peak between 0.5 and 5 eV, but rises to 46 μm² per μm³ by 5 eV. The sphere's plasmon needs ε₁ near −3.5 and a small ε₂.", "From 0.94 eV to 2.20 eV, ε₁ is negative for one polarisation and positive for another, and that is the widest of several such stretches. But to count as hyperbolic it has to be larger in size than ε₂ in both, and no such range is 0.05 eV wide. Within that stretch it comes nearest at 1.64 eV, where ε is −7.4 + 17i across c and 7.3 + 17i along c.", "The remaining notes are on the crystal's structure and ground state.", "The magnetic order is undecided, since the lowest states are too close to rank with confidence."]}, "run_times": {"this_property": ["r²SCAN single point with independent-particle optics (13 atoms, 500 k-points, 94 empty bands, spin-polarised): 10 min on 16 vCPUs (AMD EPYC)."]}}